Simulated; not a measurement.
{"formula": "Sc2O3", "space_group": "Ia-3", "property": "point defect", "of": {"defect": "F on O's site"}, "method": {"name": "HSE06 supercell at one k-point, with the atoms relaxed from where r²SCAN left them after a search in PBEsol, and corrected for its size, with r²SCAN's changes of energy in a larger supercell of 160 atoms", "program": "VASP 6.6.1, with our DFT code for the band gap and the permittivities, and pydefect 0.10.1 for the correction", "known_error": "Twenty donors' levels were 0.13 eV from measured ones on average, but the eight deeper than 0.1 eV were 0.3 off and the worst 1.2; those tests had no larger supercell and no relaxation in the hybrid."}, "notes": ["Only the nearest neighbours are listed, so longer bonds may be left out.", "The remaining notes are on the crystal's structure and ground state.", "The gap in r²SCAN is typically 20 to 30% too narrow, by our tests."], "caution": "Some of these results are doubtful; see the notes after them.", "values": {"host_band_gap_eV": 5.72, "stable_charges": [1, 0, -1], "transition_levels": [{"charges": "+1/0", "above_valence_band_eV": 5.38, "below_conduction_band_eV": 0.34}, {"charges": "0/-1", "above_valence_band_eV": 5.58, "below_conduction_band_eV": 0.14}], "capture_of_a_carrier": {"charge_before": 0, "captures": "hole", "zero_phonon_line_eV": 5.38, "relaxation_energy_eV": 1.17, "mean_phonon_energy_meV": 61, "huang_rhys_factor": 19.2, "classical_barrier_to_nonradiative_capture_eV": 3.77, "emission_peak_if_radiative_eV": 4.21, "emission_width_at_300_K_eV": 0.69}}, "structure": {"cell": {"a": 9.836}, "sites": [["Sc", "8a", 0, 0, 0], ["Sc", "24d", 0.2859, 0, 0.25], ["O", "48e", 0.0955, 0.1415, 0.6312]], "relaxed_in": "r²SCAN", "starting_structure": "a measured one from the Crystallography Open Database"}, "ground_state": {"method": "r²SCAN", "program": "our DFT code", "energy_above_hull_meV_per_atom": 0, "magnetic_order": "none"}, "notes_on_the_results": {"notes": ["Charges from +1 to −1 were calculated, in a supercell of 80 atoms whose images lie 9.8 Å apart. There, at one mean-value k-point, away from Γ, VASP relaxed 13 defect structures with PBEsol, and then, with r²SCAN, the best at each charge that the defect held. A relaxation stops, often at its first step in the second functional, once it is predicted to gain under 4 meV more in the first or 8 meV in the second, and that gain is counted. One that runs out of steps may have up to 50 meV left. The size correction (after Kumagai and Oba) uses a static permittivity of 15.6.", "VASP then relaxed the perfect cell and three of the defect's structures in HSE06, on the same lattice. The perfect cell's atoms moved by up to 0.01 Å, which gained 0.01 eV, and the defect's structures were given the same moves beforehand. The valence-band top is the perfect cell's highest level, moved by r²SCAN's step from its k-point to the true top. The gap of 5.72 eV is HSE06's by our DFT code on r²SCAN's structure, plus the 0.02 eV by which relaxing widened it at the cell's k-point.", "With r²SCAN, VASP also relaxed the states that are stable or nearly so in a larger supercell, of 160 atoms whose images lie 13.9 Å apart, and corrected them likewise. That changed their energies by +0.01 eV at +1, −0.03 eV at 0 and +0.01 eV at −1. HSE06 wasn't run in that cell, and its energies at those charges are given the same changes.", "As the Fermi level rises through the gap, the defect's charge goes from +1 to 0, then −1. (+1/0) lies 5.38 eV above the valence-band top and 0.34 eV below the conduction-band bottom. (0/−1) lies 5.58 eV above the valence-band top and 0.14 eV below the conduction-band bottom.", "Counting from the valence-band top, the study from r²SCAN's energies, in HSE06's gap of 5.70 eV on r²SCAN's structure, has (+1/0) at 5.23 eV; (0/−1) unsettled at 5.36 eV. That study's energy at a charge of 0 isn't plain r²SCAN's, whose self-interaction tends to spread a carrier. The trapped electron's energy is taken from its orbital, as calculated in the same structure without that carrier. Not all of that study's levels are settled.", "At a charge of +1, it has 4 Sc at 2.18 to 2.31 Å, where O had 4 Sc at 2.08 to 2.16 Å. At a charge of 0, with one unpaired electron and 81% of the atoms' spin on four Sc, it has 4 Sc at 2.19 to 2.32 Å, where O had 4 Sc at 2.08 to 2.16 Å. At a charge of −1, it has 4 Sc at 2.14 to 2.29 Å and 1 O at 2.58 Å, where O had 4 Sc at 2.08 to 2.16 Å and 1 O at 2.72 Å.", "The defect's own relaxation in HSE06 gained 0.00 eV at +1, 0.04 eV at 0 and 0.02 eV at −1. With self-interaction taken out, the study in r²SCAN traps an electron 0.47 eV from the conduction-band bottom, at a charge of 0. Methods can differ by half an eV or more on such a carrier, even on one structure.", "At a charge of 0 the defect can capture a hole from the valence-band top, which frees 5.38 eV. The atoms then move, by 2.0 amu^½ Å in mass-weighted distance, and give 1.17 eV to phonons, so the emission peaks at 4.21 eV. Of that relaxation, 0.28 eV is the correction for the cell's size, mostly for the ions' polarisation beyond it. The motion and its forces are only those within the cell. By the forces that set off that motion, the phonons' mean energy is 61 meV, and so the Huang–Rhys factor is 19. That makes the band 0.63 eV wide at half its height in the cold, and 0.69 eV at 300 K. The two states' parabolas cross 3.8 eV up, which is the classical barrier to capture without light. Any error in HSE06's gap passes into these energies. Stiff modes rule the phonons' mean energy, so the Huang–Rhys factor is a lower bound. In our one test, HSE06 put the emission of C in GaN 0.6 eV too low.", "At a charge of −1 the extra electrons spread widely from each of the search's usual starting structures that settled in PBEsol, whose conduction band lies too low. So four distorted starting structures were relaxed again at a k-point where that band lies 0.47 eV higher. The lowest structure that kept those electrons localised was relaxed in r²SCAN at the usual k-point, and kept them there too.", "The charge 0 is stable by only 0.10 eV, which is within this method's error, so it may not be stable at all. HSE06 often makes so wide a gap too narrow, by a few tenths of an eV or, in the widest, by over 2 eV, so levels may lie further from one edge or both than is given, and one just inside the true gap may be missed.", "The remaining notes are on the crystal's structure and ground state.", "Only estimates put some other structures of this formula higher, so one may still be lower. They rest partly on a stored DFT result in ABINIT's r²SCAN, shifted by a fit to the scale of our DFT code's r²SCAN, and partly on a structure that a learned potential relaxed, and DFT didn't."]}, "run_times": {"this_property": ["Our DFT code, r²SCAN single point (40 atoms, 3×3×3 k-mesh): 9 s on 4 vCPUs (AMD EPYC).", "Our DFT code, HSE06 single point with band energies (40 atoms, 3×3×3 k-mesh, bands at 3 k-points): 2.1 min on 16 vCPUs (AMD EPYC).", "Our DFT code, r²SCAN single point with band energies (40 atoms, 4×4×4 k-mesh, bands at 4 k-points): 6 s on 16 vCPUs (AMD EPYC).", "Our DFT code, r²SCAN DFPT Γ-point phonons, permittivity and Born charges with their ground state (40 atoms, 3×3×3 k-mesh, further k-points of its own for the field's response): 77 s on 16 vCPUs (AMD EPYC).", "pydefect, finite-size charge corrections, 26 runs: 2 to 5 s each on 4 vCPUs, summing to 63 s.", "Its runs, timed or not, include those on the perfect crystal, and the semilocal search for the defect's structures."]}}